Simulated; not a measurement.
{"formula": "Hf3NbZn8", "space_group": "P3m1", "property": "plasma frequency and Fermi velocity", "method": {"name": "r²SCAN", "program": "The DFT code and BoltzTraP2 26.3.1", "known_error": "In our tests on 28 metals, its plasma frequencies missed the measured ones by 13% in the median and were mostly too high, most of all in the magnets Fe and FeSn, at 1.7 and 2.6 times the measured."}, "notes": ["BoltzTraP2 interpolated the bands from 357 irreducible k-points. The sums over the Fermi surface are at 300 K, without spin–orbit coupling. The plasma frequency is Drude's, unscreened. All electrons are taken to have one mean free path λ, which isn't calculated. Correlations that make electrons heavier are left out.", "These are the figures of the magnetic order that is given, and can change much with that order.", "The remaining notes are on the crystal's structure and ground state.", "r²SCAN can give a metal moments that are too large, or that the real one lacks, and can choose the wrong order."], "caution": "The crystal's structure or ground state is in some doubt; see the notes after the results.", "structure": {"cell": {"a": 5.145, "c": 8.259}, "sites": [["Hf", "1a", 0, 0, 0], ["Hf", "1a", 0, 0, 0.3717], ["Hf", "1b", "1/3", "2/3", 0.511], ["Nb", "1b", "1/3", "2/3", 0.8718], ["Zn", "1c", "2/3", "1/3", 0.4378], ["Zn", "1c", "2/3", "1/3", 0.9378], ["Zn", "3d", 0.4944, 0.5056, 0.1863], ["Zn", "3d", 0.8382, 0.1618, 0.691]], "relaxed_in": "r²SCAN", "starting_structure": "a calculated one from the Alexandria database"}, "values": {"plasma_frequency_eV": 2.74, "rms_fermi_velocity_1e5_m_per_s": 3.23, "resistivity_times_mean_free_path_1e-16_ohm_m2": 23.1, "lowest_plasma_frequency_eV": 2.45, "highest_plasma_frequency_eV": 2.87, "resistivity_times_mean_free_path_along_best_axis_1e-16_ohm_m2": 20.8, "resistivity_times_mean_free_path_along_worst_axis_1e-16_ohm_m2": 29.8, "spin_polarisation_of_current_percent": 0}, "ground_state": {"method": "r²SCAN", "program": "dft", "energy_above_hull_meV_per_atom": 12, "magnetic_order": "ferromagnetic", "kind_of_order_is_decided_in_this_method": false}, "notes_on_the_results": {"notes": ["The plasma frequency is 2.87 eV in the ab plane and 2.45 along c, with a root mean square of 2.74.", "The resistivity times λ is 20.8 × 10⁻¹⁶ Ω m² in the ab plane and 29.8 along c, with a harmonic mean of 23.1.", "The mean plasma frequency is 1.94 eV for the majority spin and 1.93 eV for the minority spin, which add in squares. In these sums the two spins have 0.14 and 0.29 states per eV and atom, with root-mean-square velocities of 3.98 and 2.78 × 10⁵ m/s. With one relaxation time, the current's spin polarisation is 0%.", "The remaining notes are on the crystal's structure and ground state.", "The magnetic order is undecided, since the lowest states are too close to rank with confidence."]}, "run_times": {"this_property": ["r²SCAN single point with band energies, 5 runs (12 atoms, 576 k-points, spin-polarised): from 22 s (bands at 54 k-points) to 2.6 min (bands at 320 k-points) on 16 vCPUs, summing to 8.2 min.", "BoltzTraP2, band interpolation and Boltzmann transport, 3 runs (12 atoms, 16 bands): from 5 s (54 irreducible k-points) to 7 s (147 irreducible k-points) on 4 vCPUs (AMD EPYC), summing to 17 s.", "Together these used 2.2 vCPU-hours."]}}